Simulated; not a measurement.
{"formula": "ZrSe2", "space_group": "P-3m1", "property": "the electronic and static permittivities, Born charges and optical vibrations at Γ", "method": {"name": "the dielectric response, starting from the crystal as relaxed in r²SCAN", "program": "our DFT code", "run_in": "r²SCAN", "as_run": ["Our DFT code calculated the response to a field and the vibrations at Γ by perturbation theory in r²SCAN, for the relaxed crystal. The k-mesh may be coarse for the vibrations. It wasn't refined further, since a small error in their forces would change the static permittivity by under 4%."], "by_quantity": ["birefringence: r²SCAN, of the electrons alone, at long wavelengths; in size", "refractive index: r²SCAN, of the electrons alone, at long wavelengths"], "in_general": "Perturbation theory gives the electronic permittivity and, except in most magnets, the Born charges. Where it can't take the ground state's functional, another stands in. Harmonic vibrations give the ions' part. Against measurements, r²SCAN's electronic permittivity was typically 5% off (HSE06's 2%), at worst 31% high or 66% low, and the top frequency 3%. Across 120 crystals, r²SCAN's static permittivity was typically 4% off below 20, and 21% above. Our DFT code gives the electrons' response and force constants. A repeat uses VASP. Our own scripts take slopes where runs give only forces or Berry phases, impose symmetry and sum rules, find the modes, and apply Gonze and Lee's formulas.", "caveats": ["In our tests r²SCAN's ε∞ was 7% above measurement in GaAs, but 29% in Cu₂O, whose band edge has d states."]}, "notes": ["Our DFT code calculated the response to a field and the vibrations at Γ by perturbation theory in r²SCAN, for the relaxed crystal. The k-mesh may be coarse for the vibrations. It wasn't refined further, since a small error in their forces would change the static permittivity by under 4%."], "caution": "Some of these results are doubtful; see the notes after them.", "values": {"electronic_permittivity": 9.8, "static_permittivity": 39.9, "refractive_index": 3.131, "birefringence": 1.135, "lowest_optical_vibration_at_Γ_in_cm⁻¹": 109, "highest_vibration_at_Γ_without_the_longitudinal_shift_in_cm⁻¹": 249, "highest_vibration_at_Γ_with_the_longitudinal_shift_in_cm⁻¹": 260}, "structure": {"cell": {"a": 3.809, "c": 6.418}, "sites": [["Zr", "1a", 0, 0, 0], ["Se", "2d", "1/3", "2/3", 0.2434]], "relaxed_in": "r²SCAN", "starting_structure": "a calculated one from the Materials Project"}, "notes_on_the_results": {"notes": ["Electronic permittivity ε∞, with the ions held: 12.00 in the plane of a and b and 5.42 along c, with a mean of 9.80. Well below the gap and above the vibrations, the mean gives a refractive index of 3.131, and the birefringence is 1.135, with the lower index for a field along c. In r²SCAN, whose gaps are usually too narrow, the least direct gap is only 1.43 eV, so the index and the figures that follow from it may be too large. In our tests r²SCAN's ε∞ was 7% above measurement in GaAs, but 29% in Cu₂O, whose band edge has d states.", "Born charges in e, as means over directions: Zr +5.33 (principal values +1.73, +7.13 and +7.13), Se −2.67 (principal values −3.57, −3.57 and −0.86).", "Static permittivity, with the ions free and the cell held: 56.9 in the plane of a and b and 5.93 along c, with a mean of 39.9. Of the 30.1 that the ions add to the mean, 29.9 comes from the vibration at 109 cm⁻¹ (kinetic energy 63% Zr and 37% Se). The polar vibrations' mean frequency, weighted by what each adds and taken over inverse squares, is 110 cm⁻¹.", "Optical vibrations at Γ, without the longitudinal shift, in cm⁻¹: 109* (×2), 147 (×2), 191, 249*. Those marked * are infrared-active. The lowest one's kinetic energy is 63% Zr and 37% Se, and the highest one's 63% Zr and 37% Se. With the field that a long polar wave brings, the highest frequency in any direction is 260 cm⁻¹."], "on_the_method": {"caveats": ["In r²SCAN, whose gaps are usually too narrow, the least direct gap is only 1.43 eV, so the index and the figures that follow from it may be too large."]}}, "run_times": {"this_calculation": ["Our DFT code, r²SCAN DFPT Γ-point phonons, permittivity and Born charges with their ground state (3 atoms, 320 k-points, 1,352-point k-mesh for the density and further k-points of its own for the field's response): 67 s on 4 vCPUs (Intel Xeon)."]}}